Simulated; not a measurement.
{"formula": "Rb3InSi5O12(OH)2", "space_group": "Cc", "property": "spin–orbit splittings at the band edges", "method": {"name": "r²SCAN with spin–orbit coupling", "program": "dft", "known_error": "In our tests on 11 semiconductors with no atom heavier than tellurium, r²SCAN's split-off energies were typically 5% under the measured ones (in Carrier and Wei, arXiv:cond-mat/0403409), while its gaps are usually too narrow, and its spin splittings have had only one test against measurement (Sakano et al., arXiv:1205.3005)."}, "notes": ["The bands, and so the gap, were made self-consistent with spin–orbit coupling, with no atom moved.", "The remaining notes are on the crystal's structure and ground state.", "The gap in r²SCAN is typically 20 to 30% too narrow, by our tests."], "structure": {"cell": {"a": 9.098, "b": 11.565, "c": 13.94, "beta": 102.86}, "sites": [["Rb", "4a", 0, 0.0039, 0], ["Rb", "4a", 0.0229, 0.2289, 0.266], ["Rb", "4a", 0.0569, 0.2212, 0.7362], ["In", "4a", 0.2491, 0.2478, 0.5277], ["H", "4a", 0.156, 0.4316, 0.4197], ["H", "4a", 0.2933, 0.421, 0.3281], ["Si", "4a", 0.1058, 0.327, 0.0088], ["Si", "4a", 0.2181, 0.4979, 0.1749], ["Si", "4a", 0.3487, 0.0463, 0.3727], ["Si", "4a", 0.362, 0.1759, 0.9818], ["Si", "4a", 0.3679, 0.0025, 0.1633], ["O", "4a", 0.0062, 0.2439, 0.5073], ["O", "4a", 0.0216, 0.4171, 0.9239], ["O", "4a", 0.0498, 0.4828, 0.1981], ["O", "4a", 0.2066, 0.2503, 0.9492], ["O", "4a", 0.2281, 0.4006, 0.0901], ["O", "4a", 0.2268, 0.1107, 0.4183], ["O", "4a", 0.2301, 0.3741, 0.4131], ["O", "4a", 0.2557, 0.3757, 0.6431], ["O", "4a", 0.2713, 0.1124, 0.6389], ["O", "4a", 0.3198, 0.0728, 0.2544], ["O", "4a", 0.3393, 0.4578, 0.2748], ["O", "4a", 0.3394, 0.0949, 0.0731], ["O", "4a", 0.3507, 0.0949, 0.8837], ["O", "4a", 0.4924, 0.2495, 0.5533]], "relaxed_in": "r²SCAN", "starting_structure": "a measured one from the Crystallography Open Database"}, "values": {"r²SCAN_gap_without_the_coupling_eV": 4.96, "r²SCAN_gap_with_the_coupling_eV": 4.96, "valence_top_at": "Γ", "conduction_bottom_at": "Γ", "valence_spin_splitting_meV": 0, "valence_spin_splitting_coefficient_α_eV_Å": "under 0.05", "conduction_spin_splitting_meV": 0, "conduction_spin_splitting_coefficient_α_eV_Å": "under 0.05"}, "ground_state": {"method": "r²SCAN", "program": "dft", "energy_above_hull_meV_per_atom": 0, "magnetic_order": "none"}, "notes_on_the_results": {"notes": ["Without the coupling, neither edge is a threefold level that lies clear of the other bands, so no split-off energy is given.", "Spins at the valence edge: the band's two branches lie within 1 meV of each other. Near Γ they have no splitting that is linear in k, or one with a coefficient under 0.05 eV Å. The fit gives about 0.013, which is too small to be resolved here.", "Spins at the conduction edge: the band's two branches lie within 1 meV of each other. Near Γ they have no splitting that is linear in k, or one with a coefficient under 0.05 eV Å."]}, "run_times": {"this_property": ["r²SCAN+SOC single point with band energies (50 atoms, 18 k-points, with a search for the band edges over many further k-points): 3.0 min on 16 vCPUs (AMD EPYC)."]}}